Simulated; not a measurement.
{"material": "Hf0.5Zr0.5O2 with N on 3.12% of the anion sites and F on 3.12% of the anion sites, stress-free", "wanted": "its permittivity, stiffness and piezoelectric constants", "series": ["Hf0.5Zr0.5O2 with n N on anion sites and n F on anion sites, in a cell of 32 formula units, stress-free: the number n changes", "Fluorite oxides with 2 N on anion sites and 2 F on anion sites, in a cell of 32 formula units, stress-free: the host changes", "Hf0.5Zr0.5O2 with 2 N on anion sites and 2 X on anion sites, in a cell of 32 formula units, stress-free: the element X changes"], "method": "Plane-wave PAW DFT in our DFT code, at 0 K, in a neutral periodic cell of 32 formula units, Hf16Zr16O60N2F2, with a smooth cutoff centred at 570 eV (510 in HSE06). Structures were searched with the learned potential PET-MAD, and relaxed on the forces of r²SCAN+rVV10. The cations are in one fixed quasi-random arrangement. Vacancies and guest anions are on the lowest sites that a search of each stress-free phase found. The search for the tetragonal phase leans against forms in which Hf and Zr lose their eighth bond, so such a form can lie lower. The cell's edges are relaxed and its angles held, but for the monoclinic one. Values in r²SCAN, PBEsol, LDA and HSE06 are each relaxed again in that functional, on its own lattice. Gaps are between the last filled and the first empty level on four k-points that include Γ, after a search for lower electronic states. Optical permittivities and Born charges are by perturbation theory, on k-points that our DFT code refines. The ions' harmonic response, the stiffness and the Berry phases are by finite differences on the k-point (¼, ¼, ¼), and in HSE06 on those four points.", "definitions": "Permittivities are relative and at fixed strain, stiffnesses are at fixed field, and piezoelectric constants are the proper ones. All are those of one domain, with no part from moving walls, hopping defects or a change of phase. Axes 1, 2 and 3 are x, y and z, which lie along or near each cell's a, b and c. In the polar phase a is the long axis, and c points along the polarisation as counted from the fluorite structure. The tetragonal phase has a cell like the fluorite's, and its fourfold axis is that of its largest shift, which is usually a. d33f is along c, with the plane across it clamped. A mean is a third of the trace. The effective polar frequency is that at which one vibration with all the Born charges' strength would give the ions' part of the permittivity. The shifts are means along axis 3, for a field or a strain along it, and linearity is tested only there. Coordinations are Hoppe's effective ones.", "known_errors": ["Mean errors of r²SCAN+rVV10 against measurements at room temperature, with marks that were set beforehand: monoclinic and polar fluorites' static permittivity, 17% on 4 values (mark 25%); bulk yttria-stabilised zirconia's static permittivity, 21% on 4 values (mark 20%) and 44% on 1 change with doping, which misses; doped tetragonal and cubic films' static permittivity, 41% on 6 values (mark 25%), which misses; yttria-stabilised zirconia's optical permittivity, 9% on 1 value (mark 10%).", "For HfO2 and its alloys alone, the sizes were off by these amounts: static permittivity −31 to +145% (8 values).", "For ZrO2 and its alloys alone, the sizes were off by these amounts: static permittivity −11 to +27% (6 values); optical permittivity +9% (1 value).", "Laboratories differ by up to about half on these permittivities. Stiffnesses, piezoelectric constants, strained films and uncompensated vacancies weren't checked against measurements.", "Against denser k-meshes, in one or two doped cells, the semilocal permittivities, stiffnesses and e33 moved by 0.2% at most, and the shears' e by under 2%, but the one k-point splits tetragonal HfO2's two equal principal values by up to 6%.", "In 16 polar cells VASP, along our DFT code's patterns of shifts, differed on average by 2.9% in the ions' part of ε33, 3.7% in e33 and 0.6% in C33.", "In 3 doped hafnias, the standard deviation between two or three quasi-random arrangements was 0 to 2% in the monoclinic phase's mean static permittivity, 1 to 5% in the polar one's, 18 to 39% in the tetragonal one's and 7 to 43% in e33.", "In 5 doped zirconias, the standard deviation between two or three quasi-random arrangements was 0 to 1% in the monoclinic phase's mean static permittivity, 1 to 10% in the polar one's, 2 to 7% in the tetragonal one's and 3 to 32% in e33."], "doubts": ["Some of these results are doubtful; see the notes after them."], "phases": {"polar orthorhombic (Pca2₁)": {"mean_static_permittivity": {"r²SCAN+rVV10": 22.5, "r²SCAN": 23.2, "PBEsol": 23.8, "LDA": 22.4, "HSE06": 22.3}, "static_permittivity_11_22_33": {"r²SCAN+rVV10": [19.9, 23.6, 24.0], "r²SCAN": [20.4, 24.5, 24.8], "PBEsol": [21.1, 25.4, 25.0], "LDA": [20.0, 23.9, 23.3], "HSE06": [19.6, 23.3, 24.0]}, "mean_optical_permittivity": {"r²SCAN+rVV10": 4.93, "r²SCAN": 4.9, "PBEsol": 5.36, "LDA": 5.36, "HSE06": 4.58}, "e33_C_per_m2": {"r²SCAN+rVV10": -1.21, "r²SCAN": -1.08, "PBEsol": -1.13, "LDA": -1.28, "HSE06": -1.07}, "e31_C_per_m2": {"r²SCAN+rVV10": -1.5, "r²SCAN": -1.76, "PBEsol": -1.44, "LDA": -1.13, "HSE06": -1.81}, "e32_C_per_m2": {"r²SCAN+rVV10": -1.51, "r²SCAN": -1.52, "PBEsol": -1.45, "LDA": -1.38, "HSE06": -1.46}, "e15_C_per_m2": {"r²SCAN+rVV10": -0.24, "r²SCAN": -0.3, "PBEsol": -0.24, "LDA": -0.17, "HSE06": -0.32}, "e24_C_per_m2": {"r²SCAN+rVV10": 0.62, "r²SCAN": 0.61, "PBEsol": 0.65, "LDA": 0.68, "HSE06": 0.53}, "d33_pm_per_V": {"r²SCAN+rVV10": -1.5, "r²SCAN": -1.0, "PBEsol": -1.4, "LDA": -2.0, "HSE06": -1.0}, "d31_pm_per_V": {"r²SCAN+rVV10": -2.5, "r²SCAN": -3.6, "PBEsol": -2.5, "LDA": -1.2, "HSE06": -3.9}, "d32_pm_per_V": {"r²SCAN+rVV10": -2.3, "r²SCAN": -2.2, "PBEsol": -2.3, "LDA": -2.2, "HSE06": -1.9}, "d15_pm_per_V": {"r²SCAN+rVV10": -2.7, "r²SCAN": -3.5, "PBEsol": -2.8, "LDA": -1.8, "HSE06": -3.7}, "d24_pm_per_V": {"r²SCAN+rVV10": 6.9, "r²SCAN": 6.9, "PBEsol": 7.8, "LDA": 7.7, "HSE06": 5.7}, "d33f_pm_per_V": {"r²SCAN+rVV10": -3.0, "r²SCAN": -2.68, "PBEsol": -2.92, "LDA": -3.19, "HSE06": -2.59}, "C11_C22_C33_GPa": {"r²SCAN+rVV10": [395, 404, 403], "r²SCAN": [373, 402, 404], "PBEsol": [380, 387, 388], "LDA": [417, 407, 403], "HSE06": [370, 412, 413]}, "C23_C13_C12_GPa": {"r²SCAN+rVV10": [135, 117, 152], "r²SCAN": [134, 108, 142], "PBEsol": [133, 117, 149], "LDA": [142, 133, 168], "HSE06": [135, 105, 140]}, "C44_C55_C66_GPa": {"r²SCAN+rVV10": [90, 91, 129], "r²SCAN": [88, 86, 124], "PBEsol": [84, 86, 122], "LDA": [88, 94, 131], "HSE06": [92, 85, 124]}, "Hill_bulk_and_shear_moduli_GPa": {"r²SCAN+rVV10": [223, 113], "r²SCAN": [216, 110], "PBEsol": [217, 107], "LDA": [235, 113], "HSE06": [217, 112]}, "gap_eV": {"r²SCAN+rVV10": 4.27, "r²SCAN": 4.28, "PBEsol": 3.79, "LDA": 3.77, "HSE06": 5.35}, "lattice_constants_A": {"r²SCAN+rVV10": [5.251, 5.048, 5.079], "r²SCAN": [5.267, 5.058, 5.094], "PBEsol": [5.242, 5.042, 5.072], "LDA": [5.197, 5.004, 5.03], "HSE06": [5.257, 5.053, 5.087]}, "what_explains_them_in_r²SCAN+rVV10": {"volume_per_cation_site_A3": 33.65, "density_g_per_cm3": 8.236, "by_element": {"Hf": {"coordination": 6.8, "bond_A": 2.137, "bader_charge_e": 2.72, "mean_born_charge_e": 5.23, "shift_against_O_pm_per_MV_per_cm": 0.76, "shift_against_O_pm_per_percent_of_strain": -0.94}, "Zr": {"coordination": 6.7, "bond_A": 2.145, "bader_charge_e": 2.68, "mean_born_charge_e": 5.28, "shift_against_O_pm_per_MV_per_cm": 0.79, "shift_against_O_pm_per_percent_of_strain": -0.97}, "O": {"coordination": 3.4, "bond_A": 2.138, "bader_charge_e": -1.36, "mean_born_charge_e": -2.64}, "N": {"coordination": 4.0, "bond_A": 2.127, "bader_charge_e": -1.71, "mean_born_charge_e": -3.2, "shift_against_O_pm_per_MV_per_cm": 0.43, "shift_against_O_pm_per_percent_of_strain": -0.77}, "F": {"coordination": 2.9, "bond_A": 2.242, "bader_charge_e": -0.82, "mean_born_charge_e": -1.59, "shift_against_O_pm_per_MV_per_cm": -0.74, "shift_against_O_pm_per_percent_of_strain": 0.45}}, "largest_shear_stress_that_the_held_shape_leaves_GPa": 0.9, "anions'_mean_polar_shift_A": 0.282, "vacancies'_and_guest_anions'_sites": [{"what": "N", "bonded_sites": ["Hf", "Hf", "Zr", "Zr"]}, {"what": "F", "bonded_sites": ["Zr", "Zr", "Zr"]}, {"what": "N", "bonded_sites": ["Hf", "Hf", "Zr", "Zr"]}, {"what": "F", "bonded_sites": ["Hf", "Zr", "Zr"]}], "effective_polar_frequency_per_cm": 312, "ions'_part_of_the_permittivity_33": {"linear": 19.2, "between fields of ±1 MV/cm": 19.2}, "with_the_ions_clamped": {"e33_C_per_m2": 0.61, "C33_GPa": 441}, "ions'_part_of_e33_C_per_m2": {"linear": -1.82, "between strains of ±0.5%": -1.82}}}, "tetragonal (P4₂/nmc)": {"mean_static_permittivity": {"r²SCAN+rVV10": 38.2, "r²SCAN": 39.7, "PBEsol": 43.0, "LDA": 37.0, "HSE06": 38.6}, "static_permittivity's_principal_values": {"r²SCAN+rVV10": [19.4, 43.6, 51.5], "r²SCAN": [19.4, 43.2, 56.4], "PBEsol": [21.0, 44.5, 63.4], "LDA": [20.7, 41.6, 48.6], "HSE06": [19.4, 39.0, 57.3]}, "mean_optical_permittivity": {"r²SCAN+rVV10": 4.93, "r²SCAN": 4.89, "PBEsol": 5.36, "LDA": 5.39, "HSE06": 4.57}, "Hill_bulk_and_shear_moduli_GPa": {"r²SCAN+rVV10": [187, 69]}, "gap_eV": {"r²SCAN+rVV10": 4.33, "r²SCAN": 4.36, "PBEsol": 3.86, "LDA": 3.8, "HSE06": 5.43}, "lattice_constants_A": {"r²SCAN+rVV10": [5.204, 5.079, 5.091], "r²SCAN": [5.232, 5.091, 5.104], "PBEsol": [5.193, 5.072, 5.086], "LDA": [5.127, 5.032, 5.044], "HSE06": [5.222, 5.086, 5.097]}, "share_of_Hf_and_Zr_with_eight_bonds_of_those_that_vacancies_allow": {"r²SCAN+rVV10": 0.69, "r²SCAN": 0.66, "PBEsol": 0.66, "LDA": 0.72, "HSE06": 0.56}, "what_explains_them_in_r²SCAN+rVV10": {"volume_per_cation_site_A3": 33.64, "density_g_per_cm3": 8.24, "by_element": {"Hf": {"coordination": 6.5, "bond_A": 2.13, "bader_charge_e": 2.72, "mean_born_charge_e": 5.23, "shift_against_O_pm_per_MV_per_cm": 2.03}, "Zr": {"coordination": 6.6, "bond_A": 2.152, "bader_charge_e": 2.69, "mean_born_charge_e": 5.34, "shift_against_O_pm_per_MV_per_cm": 2.21}, "O": {"coordination": 3.3, "bond_A": 2.14, "bader_charge_e": -1.36, "mean_born_charge_e": -2.66}, "F": {"coordination": 2.7, "bond_A": 2.239, "bader_charge_e": -0.82, "mean_born_charge_e": -1.6, "shift_against_O_pm_per_MV_per_cm": -1.13}, "N": {"coordination": 3.8, "bond_A": 2.118, "bader_charge_e": -1.72, "mean_born_charge_e": -3.2, "shift_against_O_pm_per_MV_per_cm": 1.5}}, "largest_shear_stress_that_the_held_shape_leaves_GPa": 0.7, "anions'_mean_tetragonal_shift_along_a_b_c_A": [0.28, 0.01, 0.01], "vacancies'_and_guest_anions'_sites": [{"what": "F", "bonded_sites": ["Hf", "Zr", "Zr", "Zr"]}, {"what": "N", "bonded_sites": ["Hf", "Zr", "Zr", "Zr"]}, {"what": "F", "bonded_sites": ["Hf", "Hf", "Zr", "Zr"]}, {"what": "N", "bonded_sites": ["Hf", "Hf", "Hf", "Zr"]}], "effective_polar_frequency_per_cm": 227, "ions'_part_of_the_permittivity_33": {"linear": 46.4, "between fields of ±1 MV/cm": 49.6}}}, "monoclinic (P2₁/c)": {"mean_static_permittivity": {"r²SCAN+rVV10": 18.2, "r²SCAN": 18.5, "PBEsol": 19.1, "LDA": 18.1, "HSE06": 17.8}, "static_permittivity's_principal_values": {"r²SCAN+rVV10": [15.3, 19.1, 20.1], "r²SCAN": [15.7, 19.5, 20.4], "PBEsol": [16.1, 20.0, 21.2], "LDA": [15.3, 19.0, 20.2], "HSE06": [15.4, 18.6, 19.5]}, "mean_optical_permittivity": {"r²SCAN+rVV10": 4.76, "r²SCAN": 4.73, "PBEsol": 5.16, "LDA": 5.17, "HSE06": 4.42}, "Hill_bulk_and_shear_moduli_GPa": {"r²SCAN+rVV10": [199, 97]}, "gap_eV": {"r²SCAN+rVV10": 4.07, "r²SCAN": 4.1, "PBEsol": 3.59, "LDA": 3.55, "HSE06": 5.16}, "lattice_constants_A": {"r²SCAN+rVV10": [5.297, 5.129, 5.199], "r²SCAN": [5.324, 5.15, 5.198], "PBEsol": [5.298, 5.13, 5.187], "LDA": [5.246, 5.085, 5.154], "HSE06": [5.319, 5.152, 5.185]}, "what_explains_them_in_r²SCAN+rVV10": {"angles_deg": [90.0, 90.0, 99.4], "volume_per_cation_site_A3": 34.84, "density_g_per_cm3": 7.957, "by_element": {"Hf": {"coordination": 6.7, "bond_A": 2.129, "bader_charge_e": 2.72, "mean_born_charge_e": 5.19, "shift_against_O_pm_per_MV_per_cm": 0.52}, "Zr": {"coordination": 6.7, "bond_A": 2.144, "bader_charge_e": 2.67, "mean_born_charge_e": 5.18, "shift_against_O_pm_per_MV_per_cm": 0.53}, "O": {"coordination": 3.4, "bond_A": 2.135, "bader_charge_e": -1.35, "mean_born_charge_e": -2.61}, "N": {"coordination": 4.0, "bond_A": 2.138, "bader_charge_e": -1.71, "mean_born_charge_e": -3.18, "shift_against_O_pm_per_MV_per_cm": 0.08}, "F": {"coordination": 2.9, "bond_A": 2.212, "bader_charge_e": -0.81, "mean_born_charge_e": -1.58, "shift_against_O_pm_per_MV_per_cm": -0.13}}, "vacancies'_and_guest_anions'_sites": [{"what": "N", "bonded_sites": ["Zr", "Zr", "Zr", "Zr"]}, {"what": "F", "bonded_sites": ["Zr", "Zr", "Zr"]}, {"what": "N", "bonded_sites": ["Hf", "Hf", "Zr", "Zr"]}, {"what": "F", "bonded_sites": ["Hf", "Hf", "Zr"]}], "effective_polar_frequency_per_cm": 351, "ions'_part_of_the_permittivity_33": {"linear": 14.3, "between fields of ±1 MV/cm": 14.3}}}}, "changes": {"from": "Hf0.5Zr0.5O2, stress-free", "the polar phase's mean static permittivity": {"r²SCAN+rVV10": -0.4, "r²SCAN": -0.4, "PBEsol": -0.4, "LDA": -0.3, "HSE06": -0.4, "methods_agree_on_the_sign": "yes"}, "the polar phase's e33, in C/m²": {"r²SCAN+rVV10": 0.31, "r²SCAN": 0.29, "PBEsol": 0.31, "LDA": 0.33, "HSE06": 0.28, "methods_agree_on_the_sign": "yes"}, "the polar phase's d33 with its plane clamped, in pm/V": {"r²SCAN+rVV10": 0.88, "r²SCAN": 0.8, "PBEsol": 0.9, "LDA": 0.97, "HSE06": 0.73, "methods_agree_on_the_sign": "yes"}, "the tetragonal phase's mean static permittivity": {"r²SCAN+rVV10": -22.0, "r²SCAN": -37.6, "PBEsol": -20.4, "LDA": -9.2, "HSE06": -24.3, "methods_agree_on_the_sign": "yes"}, "the monoclinic phase's mean static permittivity": {"r²SCAN+rVV10": -0.3, "r²SCAN": -0.3, "PBEsol": -0.3, "LDA": -0.4, "HSE06": -0.3, "methods_agree_on_the_sign": "yes"}}, "r²SCAN+rVV10_structure_of_the_polar_phase": {"cell_A": [[10.501, 0.0, 0.0], [0.0, 10.096, 0.0], [0.0, 0.0, 10.158]], "fractional_positions": {"Hf": "0.9816 0.9880 0.0010; 0.9845 0.9905 0.4999; 0.0140 0.7583 0.2504; 0.9853 0.4912 0.4980; 0.0163 0.2572 0.7488; 0.7334 0.7564 0.5008; 0.7334 0.2670 0.5090; 0.5161 0.7586 0.7483; 0.5162 0.7584 0.2501; 0.4844 0.4946 0.9993; 0.4868 0.4887 0.4967; 0.5153 0.2609 0.7520; 0.2664 0.9890 0.2515; 0.2335 0.7597 0.0001; 0.2343 0.7585 0.4999; 0.2348 0.2565 0.9984", "Zr": "0.0147 0.7592 0.7493; 0.9930 0.4863 0.9986; 0.0157 0.2545 0.2488; 0.7655 0.9964 0.7451; 0.7761 0.9734 0.2451; 0.7304 0.7718 0.9973; 0.7663 0.4942 0.7528; 0.7587 0.4823 0.2629; 0.7351 0.2596 0.0006; 0.4822 0.9945 0.0016; 0.4858 0.9915 0.5008; 0.5095 0.2652 0.2487; 0.2655 0.9911 0.7500; 0.2675 0.4937 0.7472; 0.2638 0.4949 0.2492; 0.2340 0.2579 0.4996", "O": "0.8645 0.8610 0.8693; 0.8838 0.8560 0.6230; 0.8719 0.8489 0.3796; 0.9335 0.5926 0.8250; 0.8180 0.5888 0.5687; 0.9325 0.5866 0.3185; 0.8683 0.3569 0.8756; 0.8837 0.3566 0.6265; 0.8689 0.3477 0.3789; 0.8840 0.3629 0.1270; 0.9331 0.0925 0.8197; 0.8171 0.0901 0.5650; 0.9330 0.0861 0.3205; 0.8195 0.0947 0.0742; 0.6149 0.8968 0.8737; 0.6339 0.8911 0.6245; 0.6196 0.8928 0.3746; 0.6275 0.8991 0.1241; 0.6837 0.6627 0.8185; 0.5674 0.6579 0.5699; 0.6846 0.6614 0.3189; 0.5701 0.6605 0.0711; 0.6156 0.3966 0.8766; 0.6331 0.3953 0.6314; 0.6343 0.3974 0.1230; 0.6834 0.1636 0.8195; 0.5703 0.1577 0.5738; 0.5681 0.1619 0.0710; 0.3658 0.8550 0.8751; 0.3839 0.8543 0.6248; 0.3677 0.8548 0.3749; 0.3822 0.8547 0.1255; 0.4352 0.5912 0.8198; 0.3170 0.5906 0.5685; 0.4345 0.5910 0.3182; 0.3177 0.5923 0.0677; 0.3669 0.3563 0.8740; 0.3861 0.3544 0.6228; 0.3617 0.3589 0.3730; 0.3839 0.3588 0.1220; 0.4328 0.0919 0.8205; 0.3172 0.0891 0.5691; 0.4367 0.0906 0.3207; 0.3166 0.0916 0.0732; 0.1151 0.8933 0.8760; 0.1339 0.8934 0.6243; 0.1181 0.8955 0.3750; 0.1349 0.8933 0.1254; 0.1834 0.6592 0.8217; 0.0677 0.6584 0.5695; 0.1841 0.6611 0.3218; 0.0673 0.6548 0.0728; 0.1174 0.3922 0.8733; 0.1331 0.3941 0.6236; 0.1146 0.3935 0.3729; 0.1370 0.3903 0.1227; 0.1841 0.1606 0.8191; 0.0665 0.1585 0.5714; 0.1839 0.1579 0.3195; 0.0673 0.1589 0.0673", "N": "0.8802 0.8486 0.1226; 0.6180 0.3852 0.3777", "F": "0.8118 0.5868 0.0611; 0.6862 0.1528 0.3204"}}, "notes_on_the_results": {"doubts": ["In every method the tetragonal cell has distorted with the cell's own period, and only 56 to 72% of the Hf and Zr that could have eight bonds keep them. That can halve its permittivity."]}, "run_times": ["one phase's search with PET-MAD, and its r²SCAN+rVV10 relaxations in our DFT code, 6 runs (96 atoms): 704 to 5,193 s each on 8 vCPUs (AMD EPYC, Intel Xeon).", "r²SCAN+rVV10 relaxations and responses to fields and strains, for 3 phases, in our DFT code (96 atoms): 3,288 s on 16 vCPUs (AMD EPYC).", "the phases relaxed again in r²SCAN, in our DFT code, with steps from PET-MAD (96 atoms): 398 s on 8 vCPUs (Intel Xeon).", "r²SCAN relaxations and responses to fields and strains, for 3 phases, in our DFT code (96 atoms): 3,179 s on 16 vCPUs (Intel Xeon).", "the phases relaxed again in PBEsol, in our DFT code, with steps from PET-MAD (96 atoms): 199 s on 8 vCPUs (Intel Xeon).", "PBEsol relaxations and responses to fields and strains, for 3 phases, in our DFT code (96 atoms): 1,461 s on 16 vCPUs (Intel Xeon).", "the phases relaxed again in LDA, in our DFT code, with steps from PET-MAD (96 atoms): 170 s on 8 vCPUs (Intel Xeon).", "LDA relaxations and responses to fields and strains, for 3 phases, in our DFT code (96 atoms): 1,152 s on 16 vCPUs (AMD EPYC).", "HSE06 relaxations and responses to fields and strains, for 3 phases, in our DFT code (96 atoms): 469 s on one H100."]}